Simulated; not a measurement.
{"formula": "KZn4(BO3)3", "space_group": "P2/c", "property": "relaxed structure and ground state", "method": {"name": "LAK", "program": "VASP 6.6.1", "in_general": "The crystal is relaxed with density functional theory in VASP, a plane-wave PAW code, using LAK, a meta-GGA functional, with spin. DFT starts from a learned potential's guess (PET-MAD or PET-OMat) where that lies near the starting structure, and from the starting structure too where the guess goes far. A few collinear magnetic orders are tried wherever a moment survives, and the relaxation keeps the starting symmetry unless such an order lowers it. All this is at 0 K, for perfectly ordered crystals, without zero-point energy, spin–orbit coupling, a Hubbard U or long-range dispersion forces. VASP gives the energies, forces and stresses, and our own optimiser moves the atoms and the cell, with the stress corrected for the finite cutoff."}, "values": {"volume_Å3_per_atom": 12.92, "density_g_per_cm3": 3.61, "formation_energy_eV_per_atom": -2.183, "band_gap_eV": 3.28, "least_direct_gap_eV": 3.31, "magnetic_order": "none"}, "structure": {"cell": {"a": 6.961, "b": 5.026, "c": 12.574, "beta": 93.22}, "sites": [["K", "2e", 0, 0.196, 0.25], ["Zn", "4g", 0.2065, 0.3369, 0.5607], ["Zn", "4g", 0.4908, 0.1547, 0.1228], ["B", "2f", 0.5, 0.6588, 0.25], ["B", "4g", 0.1871, 0.1523, 0.9491], ["O", "2f", 0.5, 0.3836, 0.25], ["O", "4g", 0.0398, 0.2506, 0.8872], ["O", "4g", 0.2554, 0.1075, 0.4335], ["O", "4g", 0.2753, 0.2954, 0.0331], ["O", "4g", 0.408, 0.2043, 0.6674]], "relaxed_in": "LAK", "starting_structure": "a measured one from the Crystallography Open Database", "before_relaxation": {"space_group": "P2/c", "cell": {"a": 6.882, "b": 4.994, "c": 12.575, "beta": 92.95}, "sites": [["K", "2e", 0, 0.2044, 0.25], ["Zn", "4g", 0.2083, 0.3351, 0.5602], ["Zn", "4g", 0.4894, 0.1532, 0.1239], ["B", "2f", 0.5, 0.6592, 0.25], ["B", "4g", 0.1901, 0.1554, 0.9513], ["O", "2f", 0.5, 0.3815, 0.25], ["O", "4g", 0.0417, 0.2567, 0.8897], ["O", "4g", 0.2575, 0.1056, 0.4347], ["O", "4g", 0.2755, 0.2961, 0.035], ["O", "4g", 0.4067, 0.204, 0.668]]}}, "measured": ["Measured at an unlisted temperature: a = 6.882 Å, b = 4.994 Å, c = 12.575 Å and β = 92.95° (Chen et al., Solid State Sciences, 2004; COD 1510922). The relaxed volume is 1.8% larger. In the measured cell, the relaxed fractional coordinates put every atom within 0.05 Å of its measured place."], "notes_on_the_results": {"notes": ["Relaxed KZn₄(BO₃)₃: space group P2/c, 34 atoms in the primitive cell, 12.92 Å³ per atom, 3.61 g/cm³", "Neighbours: K has 8 O (4 at 2.84 to 2.87 and 4 at 3.28 to 3.46 Å) [4 more O at 3.61 to 3.68 Å]. Zn1 and Zn2 have 4 O at 1.92 to 2.02 Å [ZnO₄ tetrahedron, angles 101 to 121°]. B1 and B2 have 3 O at 1.35 to 1.41 Å. O1 and O5 have 1 B at 1.37 to 1.38 Å and 2 Zn at 1.97 to 2.00 Å. O2 has 1 B at 1.35 Å, 1 Zn at 1.92 Å (B–O–Zn 124°) and 2 K at 2.84 and 3.28 Å. O3 has 1 B at 1.41 Å, 2 Zn at 1.95 and 2.02 Å and 1 K at 2.87 Å. O4 has 1 B at 1.39 Å, 2 Zn at 1.95 and 1.96 Å and 1 K at 3.46 Å. The shortest Zn–Zn distance is 3.19 Å, K–B 3.27 Å and K–Zn 3.69 Å.", "Formation energy: −2.183 eV per atom, from bcc K (space group Im-3m), hcp Zn (space group P6_3/mmc), α-rhombohedral B (space group R-3m) and O₂ molecules.", "Magnetism: no moments survive from a start with parallel spins.", "Band gap (LAK): 3.28 eV, indirect, from the zone-boundary point k = (0.5, 0.5, 0) to Γ. The least direct gap is 3.31 eV, at Γ. Here k is in the reciprocal axes of the conventional cell."]}, "run_times": {"this_calculation": ["The learned potential PET-MAD, first guess at the structure, which DFT may not use (34 atoms): 19 s on 4 vCPUs (Intel Xeon).", "VASP, LAK single point (34 atoms, 12 k-points, spin-polarised, light settings): 15 min on 4 vCPUs (Intel Xeon).", "VASP, LAK single point (34 atoms, 48 k-points): 6.4 min on 16 vCPUs (AMD EPYC).", "The learned potential PET-OMat, finite-difference Hessian to precondition DFT's relaxation (34 atoms): 15 s on 4 vCPUs (Intel Xeon).", "VASP, LAK relaxation (34 atoms, 12 k-points, 14 steps): 30 min on 16 vCPUs (AMD EPYC).", "VASP, LAK single point with band energies (34 atoms, 24 k-points, bands at 129 k-points): 27 min on 16 vCPUs (Intel Xeon).", "Together these used 18 vCPU-hours."]}}